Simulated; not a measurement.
{"formula": "C15H14Cl2", "space_group": "P-1", "property": "effective masses", "method": {"name": "r²SCAN+rVV10 without spin–orbit coupling or phonons, as the bare bands' conductivity masses, averaged over each edge's carriers at 300 K", "program": "The DFT code and BoltzTraP2 26.3.1"}, "notes": ["A carrier's mass is the harmonic mean over directions.", "The distance to the next band is the least at one k-point, among the states within 0.1 eV of the edge.", "Values are capped at 50 mₑ. A heavier mass is only rough, and the interpolation's noise can make it far too light.", "Coordinates of k are in the reciprocal axes of the conventional cell.", "The remaining notes are on the crystal's structure and ground state.", "In a crystal of molecules, the gap in r²SCAN+rVV10 was typically 35 to 45% narrower than by G₀W₀ in our tests."], "structure": {"cell": {"a": 5.96, "b": 10.107, "c": 11.05, "alpha": 101.49, "beta": 97.78, "gamma": 101.66}, "sites": [["C", "2i", 0.0049, 0.2393, 0.2556], ["C", "2i", 0.0093, 0.7737, 0.5045], ["C", "2i", 0.1003, 0.2745, 0.4001], ["C", "2i", 0.1053, 0.8046, 0.4207], ["C", "2i", 0.1168, 0.8453, 0.2086], ["C", "2i", 0.1661, 0.4299, 0.3932], ["C", "2i", 0.1887, 0.4776, 0.1105], ["C", "2i", 0.2306, 0.8468, 0.3292], ["C", "2i", 0.2438, 0.8946, 0.1238], ["C", "2i", 0.2423, 0.3468, 0.2789], ["C", "2i", 0.343, 0.2625, 0.3663], ["C", "2i", 0.3476, 0.4096, 0.1818], ["C", "2i", 0.4011, 0.0572, 0.7252], ["C", "2i", 0.4742, 0.8931, 0.3599], ["C", "2i", 0.4845, 0.9455, 0.1573], ["H", "2i", 0.0018, 0.1345, 0.2045], ["H", "2i", 0.0208, 0.4775, 0.3734], ["H", "2i", 0.0704, 0.1946, 0.8173], ["H", "2i", 0.0305, 0.3995, 0.0621], ["H", "2i", 0.1515, 0.7259, 0.7731], ["H", "2i", 0.1533, 0.8939, 0.0315], ["H", "2i", 0.1424, 0.5595, 0.1758], ["H", "2i", 0.214, 0.0193, 0.6982], ["H", "2i", 0.2742, 0.5224, 0.042], ["H", "2i", 0.3052, 0.4965, 0.4674], ["H", "2i", 0.3562, 0.1587, 0.3212], ["H", "2i", 0.4169, 0.0129, 0.9077], ["H", "2i", 0.4361, 0.1086, 0.5486], ["H", "2i", 0.4944, 0.3178, 0.4386], ["Cl", "2i", 0.3863, 0.4622, 0.7409], ["Cl", "2i", 0.422, 0.275, 0.0702]], "relaxed_in": "r²SCAN+rVV10", "starting_structure": "a measured one from the Crystallography Open Database"}, "values": {"electron_mass_mₑ": 3.0, "electron_masses_by_direction_mₑ": {"along [10−1]": 1.2, "at 5° from b": 7.7, "at 26° from the normal to the bc plane": "over 50"}, "electron_density_of_states_mass_mₑ": 6.6, "effective_density_of_conduction_states_at_300_K_per_cm3": 4.2e+20, "conduction_bottom_at": "zone-boundary point k = (0.5, 0, −0.5)", "distance_to_the_next_conduction_band_eV": 0.01, "hole_mass_mₑ": 13, "hole_masses_by_direction_mₑ": {"at 11° from b": 6.5, "at 17° from [10−1]": 16, "at 28° from [101]": "over 50"}, "hole_density_of_states_mass_mₑ": 14, "effective_density_of_valence_states_at_300_K_per_cm3": 1.3e+21, "valence_top_at": "Γ", "distance_to_the_next_valence_band_eV": 0.0}, "ground_state": {"method": "r²SCAN+rVV10", "program": "dft", "energy_above_hull_meV_per_atom": 257, "magnetic_order": "none"}, "notes_on_the_results": {"notes": ["The conduction band comes within 0.02 eV of its bottom at Γ too.", "Electrons, whose edge lies at the zone-boundary point k = (0.5, 0, −0.5): 1.17 mₑ along [10−1], 7.70 at 5° from b and 110 at 26° from the normal to the bc plane, with a harmonic mean of 3.03. Their band comes within 0.02 eV of that edge at Γ, where the gap counts as direct. Their density-of-states mass, with all bands and valleys, is 6.55 mₑ. At the edge's own wavevector, the next band lies 0.20 eV higher. Among the states within 0.1 eV of the edge, that vertical distance falls to about 0.01 eV.", "Holes, whose edge lies at Γ: 6.53 mₑ at 11° from b, 16.1 at 17° from [10−1] and 86 at 28° from [101], with a harmonic mean of 13.2. Their density-of-states mass, with all bands and valleys, is 13.5 mₑ. At the edge's own wavevector, the next band lies 0.16 eV lower. Among the states within 0.1 eV of the edge, that vertical distance falls to zero."], "on_the_method": {"known_error": "We have no test on crystals of molecules or on bands as narrow as its electrons' and holes', whose masses depend strongly on the functional, and whose real carriers often hop as small polarons."}}, "run_times": {"this_property": ["r²SCAN+rVV10 single point with band energies, 6 runs (62 atoms, 16 k-points): from 18 s (bands at 1 k-point) to 80 s (bands at 320 k-points) on 16 vCPUs, summing to 4.8 min.", "BoltzTraP2, band interpolation and Boltzmann transport (62 atoms, 5 bands, 571 irreducible k-points): 6 s on 4 vCPUs (AMD EPYC).", "Together these used 76 vCPU-minutes."]}}